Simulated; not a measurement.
{"formula": "AgBS2", "space_group": "C2/c", "property": "dielectric response", "method": {"name": "r²SCAN perturbation theory for the field, and r²SCAN+rVV10 finite displacements for the vibrations, at 0 K", "program": "dft", "known_error": "In our tests against measurements, in r²SCAN, electronic permittivities over 5, in transition metals' compounds, were typically 16% too high (12 crystals)."}, "notes": ["The indices and the reflectance, at normal incidence, hold well below the gap and above the vibrations, and the polarisability is by Clausius and Mossotti's relation. A single permittivity is a mean over directions, and the single index and the reflectance follow from the mean electronic permittivity. The principal indices are listed lowest first, and the birefringence is their spread.", "Tensors have x along a and y in the plane of a and b, and a Born tensor is that of the atom at its site's listed position, with a row for each direction of the field.", "The listed frequencies are harmonic, at Γ and transverse, with each degenerate set given once, and a negative one is imaginary. Stability away from Γ wasn't calculated.", "The remaining notes are on the crystal's structure and ground state.", "r²SCAN+rVV10 puts Cu's and Ag's filled d levels too high, so such a compound's gap is typically 0.6 to 1.1 eV too narrow, and can close."], "caution": "Some of these results are doubtful; see the notes after them.", "values": {"static_permittivity": null, "electronic_permittivity": 5.93, "ionic_permittivity": null, "refractive_index": 2.44, "principal_refractive_indices": [2.298, 2.441, 2.559], "birefringence": 0.261, "reflectance_below_the_gap": 0.175, "electronic_polarisability_Å3_per_formula_unit": 10.9, "static_permittivity_tensor": null, "electronic_permittivity_tensor": [[6.54, 0, 0.08], [0, 5.28, 0], [0.08, 0, 5.97]], "born_charges_e": [{"site": "Ag", "mean": 1.1, "tensor": [[0.86, 0, 0.07], [0, 1.2, 0], [0.38, 0, 1.22]]}, {"site": "B", "mean": 1.52, "tensor": [[1.59, 0, -0.72], [0, 0.74, 0], [-0.93, 0, 2.22]]}, {"site": "S", "mean": -1.31, "tensor": [[-1.23, 0.55, 0.32], [0.22, -0.97, -0.01], [0.27, -0.04, -1.72]]}], "infrared_active_frequencies_cm-1": [-13, 65, 218, 253, 297, 384, 634, 682, 686], "permittivity_that_each_adds": null, "other_optical_frequencies_cm-1": [61, 71, 74, 205, 243, 265, 297, 402, 443, 560, 613, 796], "highest_polar_longitudinal_frequency_cm-1": 723}, "structure": {"cell": {"a": 7.74, "b": 8.542, "c": 5.174, "beta": 120.53}, "sites": [["Ag", "4e", 0, 0.086, 0.25], ["B", "4e", 0, 0.4944, 0.25], ["S", "8f", 0.1495, 0.3806, 0.6196]], "relaxed_in": "r²SCAN+rVV10", "starting_structure": "a calculated one from the Alexandria database"}, "ground_state": {"method": "r²SCAN+rVV10", "program": "dft", "energy_above_hull_meV_per_atom": 58, "magnetic_order": "none"}, "notes_on_the_results": {"notes": ["The static permittivity is too unsure to count as a result. A polar vibration, at 13i cm⁻¹, is too near zero to tell whether the crystal would distort, since for such a vibration a real frequency under 22 cm⁻¹ can't be told from an imaginary one. From the electrons and the real vibrations alone, the static permittivity would be 10.5 along b, and from 6.97 to 7.73 in the plane of a and c, with a mean of 8.42. That leaves out a polar vibration that came out imaginary or at zero, so a real crystal's value may be far higher for a field along that vibration's dipole.", "The lowest optical vibration's kinetic energy is 50% S and 41% Ag, and the highest one's 94% B.", "The structure's symmetry forbids piezoelectricity.", "The remaining notes are on the crystal's structure and ground state.", "The crystal's relaxation moved far from the starting structure.", "The crystal's strongest bonds, judged by their lengths, formed layers before its relaxation, and now form a three-dimensional network.", "The crystal lies 58 meV per atom above another structure of this formula, one from our own calculations in space group Ima2."]}, "run_times": {"this_property": ["r²SCAN+rVV10 finite-difference Γ-point phonons with their ground state (8 atoms, 96 k-points): 30 s on 16 vCPUs (AMD EPYC).", "r²SCAN DFPT permittivity and Born charges with their ground state (8 atoms, 96 k-points, further k-points of its own for the field's response): 18 s on 16 vCPUs (AMD EPYC).", "Together these used 13 vCPU-minutes."]}}